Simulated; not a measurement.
{"formula": "BaV4F12", "space_group": "I4/mmm", "property": "magnetocrystalline anisotropy and orbital moments", "method": {"name": "r²SCAN with spin–orbit coupling, by second variation with a local stand-in for r²SCAN's exchange–correlation kernel in the spins' response", "program": "dft", "known_error": "On 20 ferromagnetic metals in our tests, given their measured structures and orders, it had the measured easy direction for 15 and the anisotropy constant within a factor of two for 10, but another order can reverse its sign."}, "notes": ["These values belong to the calculated collinear order, which may well not be the real one, and another order would have others.", "The finest k-mesh has 1,536 points, with 145 empty bands and a smearing of 0.1 eV.", "The remaining notes are on the crystal's structure and ground state.", "r²SCAN+U can choose the wrong magnetic order, or give one to a crystal that really has none.", "With a U, an order of the d orbitals can distort a crystal far more than it really does."], "caution": "The crystal's structure or ground state is in some doubt; see the notes after the results.", "values": {"anisotropy_constant_MJ_per_m3": null}, "structure": {"cell": {"a": 8.061, "c": 7.958}, "sites": [["Ba", "2a", 0, 0, 0], ["V", "8f", 0.25, 0.25, 0.25], ["F", "8h", 0.2441, 0.2441, 0], ["F", "16n", 0, 0.2418, 0.2405]], "relaxed_in": "r²SCAN+U (U = 1 eV on V)", "starting_structure": "a calculated one from the Alexandria database"}, "ground_state": {"method": "r²SCAN+U", "program": "dft", "energy_above_hull_meV_per_atom": 35, "magnetic_order": "antiferromagnetic"}, "notes_on_the_results": {"notes": ["None of the figures below is given as a value, since it is an oxide or a halide that comes out as a metal, which is often false and then spoils the anisotropy.", "Spin–orbit coupling is added to the collinear state by second variation. In r²SCAN the spin moments within atomic spheres are V ±1.90 μB. This calculation leaves out the U, so its moments and gap differ from the ground state's.", "The easiest direction comes out as c. Spins along b cost 0.125 meV per magnetic atom more, and along a, the hardest, 0.125. The barrier between the first two is K = 0.310 MJ/m³, to within about 0.001 from the k-points and their smearing.", "Orbital moments within atomic spheres, in second variation, with the spins along c and then along b, and positive where parallel to the atom's spin: V −0.049 and −0.034 μB.", "In the calculated order, spins are parallel out to 3.98 Å, and opposed in all of the V–V pairs at 4.03 Å and in all at 5.66 Å. The real crystal's pattern can be another.", "The remaining notes are on the crystal's structure and ground state.", "The crystal's relaxation began in space group Fmmm with 17 atoms in the primitive cell, and ended within 0.03 Å of the higher symmetry of space group I4/mmm.", "The crystal comes out as a metal with its U, which suits insulators: a U favours moments, and an order of charges or orbitals that would open a gap can be missed."]}, "run_times": {"this_property": ["r²SCAN single point with force-theorem magnetic anisotropy, 2 runs (17 atoms, 192 k-points, spin-polarised): 67 s and 4.5 min (1,536-point k-mesh for the non-self-consistent bands) on 16 vCPUs (AMD EPYC).", "pymatgen, Ewald sums of magnetic dipoles: 1 s on 4 vCPUs (AMD EPYC).", "Together these used 89 vCPU-minutes."]}}